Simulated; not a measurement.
{"formula": "Zr12AuIn3", "space_group": "P4/mmm", "property": "plasma frequency and Fermi velocity", "method": {"name": "r²SCAN", "program": "The DFT code and BoltzTraP2 26.3.1", "known_error": "In our tests on 28 metals, its plasma frequencies missed the measured ones by 13% in the median and were mostly too high, most of all in the magnets Fe and FeSn, at 1.7 and 2.6 times the measured."}, "notes": ["BoltzTraP2 interpolated the bands from 7200 irreducible k-points. The sums over the Fermi surface are at 300 K, without spin–orbit coupling. The plasma frequency is Drude's, unscreened. All electrons are taken to have one mean free path λ, which isn't calculated. Correlations that make electrons heavier are left out."], "structure": {"cell": {"a": 4.438, "c": 17.796}, "sites": [["Zr", "1a", 0, 0, 0], ["Zr", "1b", 0, 0, 0.5], ["Zr", "2g", 0, 0, 0.2464], ["Zr", "4i", 0, 0.5, 0.1213], ["Zr", "4i", 0, 0.5, 0.3741], ["Au", "1c", 0.5, 0.5, 0], ["In", "1d", 0.5, 0.5, 0.5], ["In", "2h", 0.5, 0.5, 0.2466]], "relaxed_in": "r²SCAN", "starting_structure": "a calculated one from the Alexandria database"}, "values": {"plasma_frequency_eV": 3.14, "rms_fermi_velocity_1e5_m_per_s": 3.05, "resistivity_times_mean_free_path_1e-16_ohm_m2": 16.1, "lowest_plasma_frequency_eV": 2.9, "highest_plasma_frequency_eV": 3.26, "resistivity_times_mean_free_path_along_best_axis_1e-16_ohm_m2": 14.8, "resistivity_times_mean_free_path_along_worst_axis_1e-16_ohm_m2": 19.5}, "ground_state": {"method": "r²SCAN", "program": "dft", "energy_above_hull_meV_per_atom": 28, "magnetic_order": "none"}, "notes_on_the_results": {"notes": ["The plasma frequency is 3.26 eV in the ab plane and 2.90 along c, with a root mean square of 3.14. On their own k-mesh, these sums have 0.89 states per eV and atom at the Fermi level.", "The resistivity times λ is 14.8 × 10⁻¹⁶ Ω m² in the ab plane and 19.5 along c, with a harmonic mean of 16.1."]}, "run_times": {"this_property": ["r²SCAN single point with band energies, 21 runs (16 atoms, 243 k-points): from 13 s (bands at 40 k-points) to 2.0 min (bands at 891 k-points) on 16 vCPUs, summing to 19 min.", "BoltzTraP2, band interpolation and Boltzmann transport, 6 runs (16 atoms, 11 bands): from 3 s (40 irreducible k-points) to 58 s (2,673 irreducible k-points) on 4 vCPUs (AMD EPYC), summing to 83 s.", "BoltzTraP2, band interpolation and Boltzmann transport (16 atoms, 11 bands, 7,200 irreducible k-points): 4.2 min on 32 vCPUs (AMD EPYC).", "Together these used 7.3 vCPU-hours."]}}